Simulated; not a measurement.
{"material": "amorphous Al₅₄Y₄₆ oxynitride with 12% N", "nominal_atomic_percent": {"Al": 22.36, "N": 7.03, "O": 51.56, "Y": 19.05}, "how_its_cells_were_made": "The learned potential PET-MAD-S 1.6 cooled 6 melts of about 99 atoms (starting temperature 3600 to 4000 K) at 79 to 88 K/ps, with its pressure corrected to DFT's, to 45% of their starting temperature, and then to 300 K in a few ps. VASP, in r²SCAN+rVV10 without spin, then relaxed each glass's atoms and volume at 0 K. Springs kept the hot anions from pairing. So fast a quench leaves more disorder than a real glass has, and the composition may really crystallise or unmix.", "cell": "Number 1 of 6. One cell's values scatter about the glass's.", "atoms_in_the_cell": {"Al": 22, "N": 7, "O": 51, "Y": 19}, "structure": {"method": "A learned potential's quench, last relaxed in r²SCAN+rVV10 by our DFT code.", "cubic_cell_side_angstrom": 10.705, "positions_angstrom": {"Al": [[1.39, 9.83, 8.3], [8.33, 2.6, 9.33], [4.12, 3.73, 6.79], [1.25, 9.22, 0.66], [1.99, 2.66, 4.88], [7.16, 7.07, 8.02], [8.49, 6.9, 0.01], [5.19, 9.46, 4.24], [5.76, 1.74, 7.92], [4.94, 2.06, 4.17], [0.37, 3.77, 10.61], [9.38, 5.27, 8.0], [9.47, 9.03, 7.09], [5.89, 7.53, 0.07], [3.95, 9.71, 10.21], [2.99, 7.12, 3.71], [10.18, 3.58, 4.24], [8.2, 1.65, 2.78], [1.42, 4.41, 7.56], [0.37, 7.23, 9.19], [8.36, 4.08, 1.34], [5.9, 9.09, 7.25]], "N": [[8.81, 3.6, 7.9], [7.95, 0.8, 1.13], [8.5, 5.84, 1.47], [7.73, 8.79, 7.61], [6.55, 2.17, 9.52], [3.78, 3.12, 5.11], [0.85, 3.59, 6.03]], "O": [[1.82, 9.07, 6.61], [0.87, 10.21, 2.06], [1.07, 5.05, 0.88], [9.26, 1.05, 9.18], [10.6, 8.75, 8.41], [3.22, 9.72, 8.63], [6.77, 5.5, 4.38], [3.86, 0.59, 0.25], [2.89, 6.49, 5.33], [9.05, 2.56, 5.22], [9.6, 6.26, 9.48], [6.92, 9.12, 4.51], [3.48, 5.83, 2.53], [4.62, 0.4, 4.65], [3.08, 4.89, 7.63], [5.89, 10.69, 7.9], [5.47, 7.42, 7.81], [5.6, 9.13, 10.18], [9.62, 10.61, 6.3], [7.04, 6.54, 9.72], [8.32, 8.65, 0.13], [6.58, 3.84, 1.17], [9.15, 3.14, 2.65], [5.67, 4.28, 7.46], [0.97, 3.49, 8.99], [2.12, 7.11, 9.09], [4.02, 2.14, 7.81], [2.98, 8.8, 0.73], [8.97, 0.27, 3.59], [6.47, 2.01, 6.33], [1.08, 3.28, 3.45], [0.34, 5.87, 7.6], [5.5, 10.29, 2.42], [4.67, 9.05, 6.02], [9.28, 8.22, 3.13], [1.26, 7.52, 3.53], [9.33, 3.33, 0.0], [9.89, 5.38, 4.24], [8.14, 6.06, 6.95], [6.28, 7.58, 1.78], [1.45, 0.84, 7.76], [0.48, 7.68, 0.36], [1.81, 0.82, 4.67], [3.77, 8.66, 3.55], [1.05, 10.4, 10.09], [4.07, 2.08, 2.57], [4.75, 6.21, 0.02], [9.95, 8.02, 5.72], [3.73, 3.5, 10.68], [6.66, 2.01, 3.59], [1.17, 2.36, 0.64]], "Y": [[3.36, 7.41, 7.23], [7.53, 10.34, 9.56], [10.22, 0.91, 0.58], [7.37, 3.98, 6.03], [7.69, 0.5, 5.38], [10.42, 6.52, 2.26], [5.45, 4.34, 9.69], [7.58, 9.41, 2.19], [3.28, 10.64, 2.52], [3.19, 0.14, 6.37], [2.64, 3.65, 1.98], [5.9, 5.6, 2.43], [0.07, 9.72, 4.22], [5.76, 1.64, 1.08], [2.57, 1.8, 9.57], [8.12, 7.18, 4.72], [10.31, 1.96, 7.11], [0.71, 6.39, 5.45], [2.7, 6.55, 0.39]]}}, "density": {"method": "The volume that VASP's r²SCAN+rVV10 gave after the learned potential's quench.", "known_error": "It was 4% from the measured density (root mean square) in 45 oxide glasses and dense films.", "g_per_cm3": 4.33}, "thermal_conductivity": {"method": "Calculated by the harmonic theory of Allen and Feldman, in r²SCAN+rVV10 without spin, by our plane-wave PAW DFT code. That relaxed the cell's atoms again at its volume, to 0.003 eV/Å, and found its force constants by perturbation theory, at 500 eV and Γ. They were interpolated to 4×4×4 wavevectors, with the long-ranged forces of the Born charges. A mode's diffusivity sums its couplings to the others by the heat flux, and we gave that sum's delta function a Gaussian's standard deviation of 1.3 meV, which is four spacings of the lower half of the modes. The modes have Bose–Einstein statistics, and the structure is frozen at every temperature. Anharmonicity, the long free paths of sound waves, any electrons' heat and a film's interfaces are left out.", "known_error": "It usually reads low, and it failed its check on films. For about 55 bulk oxide glasses at room temperature, it gave a median 0.8 of the measured value, and 0.65 to 1.1 for eight in ten. About a quarter of those were measured as diffusivities, which we multiplied by our own heat capacities. For 19 oxide and nitride films the median was 0.8 too, but that range was 0.5 to 1.6, and it predicted the changes between one laboratory's films no better than assuming none. In–Zn and In–Ga–Zn oxides read 0.45 to 0.75, and no oxide of Hf or Zr could be checked. Other temperatures are nearly unchecked, and the cold values can be much lower still, as Si₃N₄'s was at 100 K.", "at_300_k_w_per_m_k": 1.0, "along_x_y_and_z_at_300_k_w_per_m_k": [1.09, 0.947, 0.971], "by_temperature_w_per_m_k": {"100 K": 0.466, "150 K": 0.671, "200 K": 0.821, "250 K": 0.927, "300 K": 1.0, "400 K": 1.1, "500 K": 1.15, "600 K": 1.19}}, "dielectric_response": {"method": "Perturbation theory in r²SCAN+rVV10 by our DFT code, on a shifted 2×2×2 mesh, with the ions' part from the harmonic modes at Γ. One soft mode can dominate that part in a cell.", "known_error": "These weren't themselves checked against measurements. In 356 oxide cells both constants were a median 2% above those of a method in VASP, whose static constant erred by about 25% against measured oxides. That one was 1.6 to 1.8 times too high for five of nine films with much La or Zr, and only 0.4 to 0.6 of the four highest measured constants, those of Nb₂O₅, SrTa₂O₆, LaLuO₃ and a bismuth borate.", "electronic_dielectric_constant": 3.68, "static_dielectric_constant": 17.3, "mean_born_charges_e": {"Al": 2.65, "N": -2.46, "O": -2.18, "Y": 3.69}}, "run_times": ["r²SCAN+rVV10 relaxation, perturbation theory with a field and Allen–Feldman sums in our DFT code (99 atoms): 409 s on 16 vCPUs (AMD EPYC)."]}